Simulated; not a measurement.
{"formula": "YSi", "space_group": "Pnma", "property": "Bader charges", "method": {"name": "r²SCAN, with Bader's analysis of the density", "program": "our DFT code", "known_error": "In our tests on over 100 crystals, our DFT code's and VASP's mean charges of an element differed by 0.01 e in the median, and by about 0.3 e at most, in perchlorates, where our DFT code's match a calculation with all the electrons."}, "notes": ["A Bader charge is not an oxidation state: in a salt it's usually smaller, and in an alloy it also counts how the atoms share the space.", "Our own script averages the atoms' charges, and gives any maximum of the density on a bond between two like atoms of a non-metal or metalloid to those atoms.", "Electrons between the atoms, as in an electride, count as an atom's unless the density has a maximum there."], "structure": {"cell": {"a": 7.922, "b": 3.841, "c": 5.707}, "sites": [["Y", "4c", 0.1793, 0.25, 0.115], ["Si", "4c", 0.0375, 0.25, 0.6277]], "relaxed_in": "r²SCAN", "starting_structure": "a calculated one from the Alexandria database"}, "values": {"mean_charges_e": {"Y": 1.5, "Si": -1.5}, "mean_basin_volumes_Å3": {"Y": 16.9, "Si": 26.5}}, "ground_state": {"method": "r²SCAN", "program": "our DFT code", "energy_above_hull_meV_per_atom": 0, "magnetic_order": "none"}, "run_times": {"this_property": ["Our DFT code, r²SCAN single point with Bader charges (8 atoms, 540 k-points): 14 s on 4 vCPUs (AMD EPYC)."]}}